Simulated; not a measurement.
{"formula": "Ti4NbRu3", "space_group": "Pmmm", "property": "plasma frequency and Fermi velocity", "method": {"name": "r²SCAN", "program": "The DFT code and BoltzTraP2 26.3.1", "known_error": "In our tests on 28 metals, its plasma frequencies missed the measured ones by 13% in the median and were mostly too high, most of all in the magnets Fe and FeSn, at 1.7 and 2.6 times the measured."}, "notes": ["BoltzTraP2 interpolated the bands from 1881 irreducible k-points. The sums over the Fermi surface are at 300 K, without spin–orbit coupling. The plasma frequency is Drude's, unscreened. All electrons are taken to have one mean free path λ, which isn't calculated. Correlations that make electrons heavier are left out."], "structure": {"cell": {"a": 3.076, "b": 4.406, "c": 8.883}, "sites": [["Ti", "1a", 0, 0, 0], ["Ti", "1c", 0, 0, 0.5], ["Ti", "2r", 0, 0.5, 0.2621], ["Nb", "1f", 0.5, 0.5, 0], ["Ru", "1h", 0.5, 0.5, 0.5], ["Ru", "2s", 0.5, 0, 0.2558]], "relaxed_in": "r²SCAN", "starting_structure": "a calculated one from the Alexandria database"}, "values": {"plasma_frequency_eV": 5.1, "rms_fermi_velocity_1e5_m_per_s": 4.68, "resistivity_times_mean_free_path_1e-16_ohm_m2": 9.81, "lowest_plasma_frequency_eV": 4.05, "highest_plasma_frequency_eV": 5.83, "resistivity_times_mean_free_path_along_best_axis_1e-16_ohm_m2": 7.5, "resistivity_times_mean_free_path_along_worst_axis_1e-16_ohm_m2": 15.8}, "ground_state": {"method": "r²SCAN", "program": "dft", "energy_above_hull_meV_per_atom": 62, "magnetic_order": "none"}, "notes_on_the_results": {"notes": ["The plasma frequency is 5.83 eV along a, 5.25 along b and 4.05 along c, with a root mean square of 5.10. On their own k-mesh, these sums have 0.68 states per eV and atom at the Fermi level.", "The resistivity times λ is 7.50 × 10⁻¹⁶ Ω m² along a, 9.17 along b and 15.8 along c, with a harmonic mean of 9.81."]}, "run_times": {"this_property": ["r²SCAN single point with band energies (8 atoms, 378 k-points, bands at 120 k-points): 17 s on 4 vCPUs (AMD EPYC).", "r²SCAN single point with band energies, 7 runs (8 atoms, 378 k-points): from 7 s (bands at 320 k-points) to 19 s (bands at 941 k-points) on 16 vCPUs (AMD EPYC), summing to 91 s.", "BoltzTraP2, band interpolation and Boltzmann transport, 4 runs (8 atoms): from 8 s (7 bands, 120 irreducible k-points) to 31 s (7 bands, 1,881 irreducible k-points) on 4 vCPUs (AMD EPYC), summing to 58 s.", "Together these used 29 vCPU-minutes."]}}